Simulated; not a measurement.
{"material": "amorphous SiO₂/largely crystalline HfO₂ with an oxide layer of 75% La and 25% Mg", "family": "dipole layers between amorphous silica and largely crystalline hafnia", "design": {"dopant": "La", "codopant": "Mg", "share": 25}, "added_cations_1e14_per_cm2": {"La": 5.44, "Mg": 1.81}, "method": "Learned potentials made this structure. NEP89 quenched the two films, and PET-MAD relaxed them, and then, with every mass set to 25 u, melted the middle of the stack at 5000 K, held it at 3200 K for 4.5 ps, cooled it to 1400 K in 9 ps and then to 100 K, and relaxed it. r²SCAN at 500 eV (PAW, Γ point, dipole correction) then relaxed it for up to 12 steps, towards 0.12 eV/Å. Atoms tagged 0 stayed where the potentials put them, and those tagged 2 moved as one body. The undoped stacks' and crystalline oxides' values were calculated beforehand in the DFT code, with the same PAW files. A threshold shift is the vacuum step of a blank, which is the same stack with a layer of HfO₂, less this stack's.", "check_against_measurements": "This method missed its check: for six elements, differences between mean shifts were 0.32 V off, where 0.25 was allowed and predicting no change gives 0.44. That supports a large change's direction, and not its size. The other quantities are unchecked.", "limits": "There is no silicon channel, gate metal or fixed charge, and the layer was put at the interface by hand. The potentials have no explicit long-range electrostatics. PET-MAD's energies favour large dipoles more than r²SCAN's do, so it probably exaggerates differences between layers. The slab's free faces can set its gap. The melt's height is fixed by an assumed volume for each oxide, which the added thickness mostly repeats.", "note": "This is one small glass. Its step scatters from glass to glass by 0.6 to 1.2 V, depending on the layer, so only the mean of many is a prediction. A state's shares are as the DFT code divides it among the atoms, and another division would give other shares.", "zero_of_the_shifts": "The blank only adds HfO₂ to HfO₂, which should shift nothing, yet its vacuum step lies 0.26 ± 0.05 V from that of the stack with no layer, for an unknown cause. So the zero of these shifts is unsure by about that much, and those from the blank were mostly more negative than the measured ones.", "threshold_shift_of_all_cells_V": {"mean": -0.544, "standard_error": 0.069, "cells": 126, "mean_from_the_stack_with_no_layer": -0.279}, "r2SCAN": {"vacuum_step_hafnia_less_silica_eV": -0.826, "slab_gap_eV": 4.499, "highest_filled_state_shares": {"O": 0.95, "Si": 0.0, "Hf": 0.05, "La": 0.0, "Mg": 0.0}, "lowest_empty_state_shares": {"O": 0.51, "Si": 0.04, "Hf": 0.16, "La": 0.28, "Mg": 0.02}, "threshold_shift_V": -0.181, "largest_force_left_eV_per_angstrom": 0.064, "dopants": {"La": {"effective_coordination_number": 4.97, "oxygen_bond_angstrom": 2.409, "share_of_its_oxygens_on_Si": 0.4, "share_of_its_oxygens_on_Hf": 0.52}, "Mg": {"effective_coordination_number": 3.83, "oxygen_bond_angstrom": 1.973, "share_of_its_oxygens_on_Si": 0.75, "share_of_its_oxygens_on_Hf": 0.25}}, "Si_O_Si_bridges": 41, "oxygens_on_one_Si": 14, "O_O_bonds": 0}, "structure_from_the_learned_potentials": {"cell_angstrom": [10.5, 10.5, 29.0], "elements": "O Si O Si O O O O O O Si O Si O O O O Si O Si O O O Si O O Si O O O O Si Si Si O O Si O Si O O O O O O O Si Si Si O Si O Si Si O Si O O O O Si O Si Si O O O O O O Si O O Hf O O Hf Hf Hf Hf O Hf O O Hf O Hf Hf Hf Hf O Hf O O O Hf O O Hf Hf O O O O O O O O O O O Hf Hf O O O O O Hf O Hf Hf O Hf Hf O O O Hf O O O O O O O Hf O O O O O O O O O O O O La O O O O Mg La La La O La Mg O La", "tags": "0111001110100100101001000110011000001110001100011101000001111011111110112112122221121222211112211221122221221212112122212112111222211211111212111111111111111111111", "positions_angstrom": [[3.092, 1.121, 7.528], [10.331, 9.178, 10.66], [5.384, 5.742, 9.661], [6.904, 10.461, 13.465], [2.183, 6.984, 5.737], [3.866, 6.94, 7.778], [1.372, 2.167, 9.553], [9.529, 8.265, 9.583], [4.903, 0.27, 10.285], [9.058, 6.115, 8.446], [3.467, 10.222, 10.722], [5.565, 9.463, 7.37], [1.804, 0.98, 8.494], [0.04, 6.035, 10.634], [3.583, 2.873, 5.714], [0.832, 9.074, 6.376], [9.377, 2.636, 10.443], [8.568, 6.41, 6.936], [2.427, 10.346, 9.491], [7.041, 9.083, 7.932], [3.903, 4.361, 8.011], [9.944, 9.22, 12.198], [1.005, 6.893, 8.049], [4.42, 4.039, 6.497], [9.868, 6.897, 6.047], [5.413, 0.527, 13.852], [6.495, 0.024, 10.363], [9.535, 0.22, 5.368], [8.294, 2.97, 7.997], [1.837, 6.892, 12.418], [8.026, 1.127, 13.738], [8.001, 0.454, 5.9], [0.483, 0.132, 6.102], [3.167, 1.306, 5.923], [6.786, 10.088, 5.162], [8.024, 4.979, 6.313], [2.482, 7.492, 11.008], [7.001, 5.946, 11.904], [6.184, 5.01, 10.893], [7.524, 7.674, 7.178], [7.779, 2.079, 5.722], [0.487, 0.898, 7.549], [6.928, 9.202, 9.526], [0.462, 4.558, 12.816], [7.997, 10.326, 7.43], [5.934, 3.531, 6.704], [3.774, 6.914, 6.133], [7.989, 2.747, 9.554], [0.186, 1.694, 10.553], [2.982, 0.712, 11.932], [7.532, 3.424, 6.646], [6.807, 3.735, 14.382], [3.947, 5.738, 8.884], [5.308, 9.598, 5.773], [4.627, 8.132, 5.422], [0.841, 7.464, 6.525], [4.285, 0.281, 5.356], [7.165, 1.39, 9.805], [7.133, 6.36, 14.894], [10.285, 0.196, 10.107], [1.811, 1.123, 13.013], [4.343, 5.45, 5.669], [10.271, 6.838, 9.219], [6.151, 5.075, 15.036], [7.34, 4.034, 10.223], [1.253, 8.378, 10.449], [1.391, 10.32, 13.837], [2.908, 6.232, 10.075], [6.951, 10.215, 11.848], [1.712, 0.873, 5.291], [0.376, 6.042, 12.259], [5.19, 3.94, 11.592], [3.71, 3.072, 21.831], [0.222, 8.684, 14.028], [2.585, 2.943, 18.111], [8.911, 8.318, 23.785], [0.615, 8.994, 17.174], [10.208, 3.067, 23.414], [2.296, 8.319, 22.313], [4.96, 3.067, 23.415], [6.431, 10.067, 22.023], [6.654, 1.221, 18.345], [4.897, 5.059, 19.577], [8.96, 6.566, 21.828], [9.109, 10.174, 19.777], [8.91, 1.32, 23.785], [10.207, 6.566, 23.413], [10.209, 10.066, 23.414], [7.545, 1.317, 22.31], [1.356, 4.591, 17.997], [4.773, 8.109, 19.277], [3.739, 3.191, 19.746], [4.99, 8.366, 16.12], [8.96, 10.066, 21.828], [3.662, 8.32, 23.789], [6.489, 4.599, 18.446], [5.057, 0.122, 18.501], [3.661, 4.824, 23.789], [2.295, 4.82, 22.314], [3.579, 6.636, 19.705], [9.836, 2.999, 14.768], [0.852, 4.817, 23.836], [3.661, 1.32, 23.788], [8.911, 4.819, 23.786], [1.182, 6.569, 22.024], [2.564, 6.327, 17.991], [8.961, 3.068, 21.827], [6.104, 8.316, 23.833], [10.304, 1.507, 19.979], [6.433, 3.067, 22.025], [2.742, 1.276, 20.095], [4.959, 10.066, 23.414], [1.204, 1.258, 18.52], [8.138, 8.385, 20.184], [6.103, 1.317, 23.836], [1.564, 8.112, 15.518], [1.182, 3.068, 22.026], [1.182, 10.069, 22.025], [7.546, 4.817, 22.31], [7.748, 1.31, 20.166], [2.294, 1.319, 22.314], [8.903, 6.628, 19.482], [0.058, 2.92, 17.945], [7.545, 8.318, 22.31], [3.636, 9.742, 19.597], [0.412, 9.813, 19.077], [7.277, 9.004, 14.093], [3.71, 10.068, 21.83], [4.958, 6.566, 23.414], [6.431, 6.567, 22.023], [3.711, 6.57, 21.829], [7.801, 4.76, 20.141], [7.452, 6.39, 18.142], [0.853, 8.318, 23.837], [7.884, 3.039, 18.052], [2.389, 8.239, 20.253], [9.232, 3.199, 19.588], [2.397, 4.725, 20.122], [10.24, 5.034, 19.27], [0.853, 1.317, 23.838], [9.87, 7.616, 17.995], [6.103, 4.816, 23.836], [5.439, 2.777, 18.838], [0.491, 0.507, 16.776], [9.622, 9.126, 15.582], [0.559, 1.737, 12.127], [5.737, 4.922, 16.62], [3.61, 8.652, 11.212], [9.845, 6.876, 13.243], [4.751, 2.831, 13.38], [8.196, 10.313, 17.993], [6.455, 1.011, 16.384], [2.395, 2.319, 13.935], [1.612, 4.831, 16.042], [1.089, 3.745, 14.526], [7.334, 8.174, 16.499], [8.698, 3.38, 12.975], [3.365, 6.551, 15.804], [4.653, 5.16, 14.357], [4.362, 10.443, 16.09], [7.673, 7.225, 13.184], [2.578, 9.938, 17.848], [8.943, 1.352, 15.957]]}, "structure_after_r2SCAN": {"cell_angstrom": [10.5, 10.5, 29.0], "elements": "O Si O Si O O O O O O Si O Si O O O O Si O Si O O O Si O O Si O O O O Si Si Si O O Si O Si O O O O O O O Si Si Si O Si O Si Si O Si O O O O Si O Si Si O O O O O O Si O O Hf O O Hf Hf Hf Hf O Hf O O Hf O Hf Hf Hf Hf O Hf O O O Hf O O Hf Hf O O O O O O O O O O O Hf Hf O O O O O Hf O Hf Hf O Hf Hf O O O Hf O O O O O O O Hf O O O O O O O O O O O O La O O O O Mg La La La O La Mg O La", "tags": "0111001110100100101001000110011000001110001100011101000001111011111110112112122221121222211112211221122221221212112122212112111222211211111212111111111111111111111", "positions_angstrom": [[3.092, 1.121, 7.528], [10.321, 9.132, 10.625], [5.398, 5.757, 9.622], [6.918, 10.354, 13.452], [2.183, 6.984, 5.737], [3.866, 6.94, 7.778], [1.371, 2.142, 9.574], [9.499, 8.243, 9.553], [4.901, 0.216, 10.299], [9.058, 6.115, 8.446], [3.456, 10.168, 10.701], [5.565, 9.463, 7.37], [1.804, 0.98, 8.494], [0.032, 5.97, 10.583], [3.583, 2.873, 5.714], [0.832, 9.074, 6.376], [9.36, 2.576, 10.428], [8.568, 6.41, 6.936], [2.428, 10.315, 9.462], [7.041, 9.083, 7.932], [3.903, 4.361, 8.011], [9.979, 9.124, 12.165], [1.005, 6.893, 8.049], [4.42, 4.039, 6.497], [9.868, 6.897, 6.047], [5.418, 0.438, 13.786], [6.497, -0.015, 10.359], [9.535, 0.22, 5.368], [8.294, 2.97, 7.997], [1.758, 6.865, 12.386], [8.075, 0.975, 13.746], [8.001, 0.454, 5.9], [0.483, 0.132, 6.102], [3.167, 1.306, 5.923], [6.786, 10.088, 5.162], [8.024, 4.979, 6.313], [2.442, 7.448, 10.982], [6.922, 5.858, 11.895], [6.134, 4.952, 10.851], [7.524, 7.674, 7.178], [7.779, 2.079, 5.722], [0.487, 0.898, 7.549], [6.92, 9.166, 9.519], [0.482, 4.457, 12.741], [7.997, 10.326, 7.43], [5.934, 3.531, 6.704], [3.774, 6.914, 6.133], [7.973, 2.708, 9.544], [0.172, 1.64, 10.548], [2.958, 0.65, 11.911], [7.532, 3.424, 6.646], [6.728, 3.514, 14.234], [3.947, 5.738, 8.884], [5.308, 9.598, 5.773], [4.627, 8.132, 5.422], [0.841, 7.464, 6.525], [4.285, 0.281, 5.356], [7.137, 1.356, 9.775], [7.147, 6.123, 14.824], [10.286, 0.149, 10.075], [1.774, 0.993, 13.0], [4.343, 5.45, 5.669], [10.275, 6.83, 9.207], [6.133, 4.862, 14.93], [7.314, 3.982, 10.215], [1.232, 8.311, 10.355], [1.389, 10.172, 13.798], [2.896, 6.181, 10.075], [7.0, 10.184, 11.822], [1.712, 0.873, 5.291], [0.338, 5.938, 12.198], [5.08, 3.88, 11.441], [3.76, 2.711, 21.725], [0.277, 8.476, 13.954], [2.639, 2.629, 18.004], [8.961, 7.957, 23.68], [0.641, 8.692, 17.086], [10.258, 2.706, 23.308], [2.346, 7.959, 22.207], [5.01, 2.707, 23.309], [6.481, 9.707, 21.917], [6.699, 0.861, 18.269], [4.952, 4.702, 19.463], [9.01, 6.206, 21.722], [9.174, 9.828, 19.683], [8.961, 0.959, 23.679], [10.258, 6.206, 23.307], [10.259, 9.706, 23.308], [7.595, 0.957, 22.204], [1.406, 4.289, 17.937], [4.831, 7.781, 19.208], [3.798, 2.847, 19.634], [5.018, 8.094, 16.032], [9.01, 9.706, 21.722], [3.712, 7.96, 23.683], [6.53, 4.259, 18.314], [5.101, -0.215, 18.435], [3.711, 4.463, 23.684], [2.345, 4.46, 22.208], [3.66, 6.299, 19.622], [9.823, 2.896, 14.741], [0.902, 4.457, 23.73], [3.711, 0.96, 23.682], [8.961, 4.458, 23.68], [1.233, 6.209, 21.919], [2.612, 6.02, 17.934], [9.012, 2.707, 21.721], [6.154, 7.956, 23.728], [10.339, 1.172, 19.879], [6.483, 2.706, 21.919], [2.789, 0.934, 19.992], [5.009, 9.706, 23.309], [1.255, 0.948, 18.429], [8.177, 8.041, 20.081], [6.154, 0.956, 23.73], [1.63, 7.891, 15.411], [1.232, 2.707, 21.92], [1.232, 9.709, 21.92], [7.596, 4.457, 22.204], [7.788, 0.944, 20.066], [2.345, 0.958, 22.208], [8.927, 6.291, 19.369], [0.106, 2.604, 17.859], [7.595, 7.957, 22.204], [3.657, 9.4, 19.492], [0.488, 9.5, 18.988], [7.229, 8.868, 14.04], [3.76, 9.708, 21.724], [5.009, 6.206, 23.308], [6.482, 6.206, 21.917], [3.761, 6.21, 21.724], [7.829, 4.4, 20.023], [7.495, 6.052, 18.022], [0.903, 7.957, 23.732], [7.932, 2.681, 17.928], [2.435, 7.883, 20.148], [9.273, 2.868, 19.485], [2.452, 4.373, 20.02], [10.277, 4.704, 19.188], [0.903, 0.956, 23.732], [9.924, 7.299, 17.932], [6.154, 4.456, 23.73], [5.478, 2.434, 18.678], [0.522, 0.206, 16.697], [9.656, 8.814, 15.505], [0.523, 1.632, 12.127], [5.738, 4.629, 16.508], [3.566, 8.604, 11.209], [9.778, 6.737, 13.162], [4.648, 2.7, 13.209], [8.28, 9.975, 17.901], [6.552, 0.582, 16.311], [2.358, 2.182, 13.925], [1.627, 4.607, 15.997], [1.069, 3.619, 14.462], [7.372, 7.945, 16.453], [8.682, 3.226, 12.962], [3.392, 6.323, 15.756], [4.638, 4.991, 14.252], [4.406, 10.174, 15.987], [7.641, 7.099, 13.154], [2.626, 9.626, 17.729], [9.012, 1.173, 15.94]]}, "run_times": ["melt and quench of 2 cells with the learned potential PET-MAD, 64 runs (163 atoms): 2,056 to 5,463 s each on 4 vCPUs (AMD EPYC, Intel Xeon).", "r²SCAN relaxation, 126 runs (163 atoms): 130 to 1,142 s each on 16 vCPUs (AMD EPYC, Intel Xeon).", "HSE06 single point, 4 runs (163 atoms): 418 to 1,018 s each on 16 vCPUs (AMD EPYC, Intel Xeon)."]}